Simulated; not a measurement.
{"formula": "VTeO4", "space_group": "P2_1/c", "property": "infrared spectrum", "method": {"name": "r²SCAN+U+rVV10 (U = 1 eV on V), from the harmonic vibrations at Γ and the Born charges, with those charges from Berry phases, and with the electronic permittivity in HSE06", "program": "dft", "known_error": "In our tests of r²SCAN on 200 measured infrared and Raman lines of 41 crystals, half of the frequencies were within 1.6% and nine in ten within 7%, soft ones worst, but no intensity was compared with a measurement; none of those tests was on a magnet."}, "notes": ["In our tests HSE06's electronic permittivity was 5% below the measured one in MnO, and 7 to 25% below PBEsol+U's in four oxides.", "By symmetry, the optical modes are 18Ag + 18Bg, seen in Raman spectra alone; and 17Au + 16Bu, seen in infrared spectra alone.", "Only a few kinds of bond are examined in naming a mode's motion, so it may also stretch others.", "The lines are at their harmonic, transverse frequencies. Stability away from Γ wasn't calculated. Intensities are areas, averaged over directions and for a mole of the formula as it's written. A relative one has the largest as 100, and is null where symmetry forbids the line. Brackets give the direction of the field that is absorbed. Only the main shares of the kinetic energy are given.", "The values leave out spin–orbit coupling.", "The remaining notes are on the crystal's structure and ground state.", "A real form can lie above another if it is made at high pressure or temperature. DFT can also misrank two forms, as r²SCAN puts rutile above anatase, and hcp Co above bcc.", "r²SCAN+U+rVV10 can choose the wrong magnetic order, or give one to a crystal that really has none.", "A U can give moments to a compound with one d electron that really has none, as it does the metal SrVO₃, and VO₂, whose ions really pair."], "caution": "Some of these results are doubtful; see the notes after them.", "structure": {"cell": {"a": 4.27, "b": 13.406, "c": 5.423, "beta": 91.14}, "sites": [["V", "4e", 0.1684, 0.1597, 0.1642], ["Te", "4e", 0.4538, 0.6096, 0.8558], ["O", "4e", 0.2118, 0.6638, 0.3266], ["O", "4e", 0.2465, 0.0797, 0.8762], ["O", "4e", 0.2939, 0.2223, 0.4835], ["O", "4e", 0.3169, 0.0466, 0.3704]], "relaxed_in": "r²SCAN+U+rVV10 (U = 1 eV on V)", "starting_structure": "a measured one from the Crystallography Open Database"}, "values": {"infrared_active_lines": 33, "strongest_line_cm-1": 442, "its_intensity_km_per_mol": 898, "total_intensity_km_per_mol": 5502, "highest_polar_longitudinal_frequency_cm-1": 1003, "lines": [{"frequency_cm-1": 60, "symmetry": "Ag", "relative_intensity": null, "raman_active": true, "kinetic_energy": "Te 54%, O 24%, V 22%"}, {"frequency_cm-1": 67, "symmetry": "Ag", "relative_intensity": null, "raman_active": true, "kinetic_energy": "Te 54%, O 24%, V 21%"}, {"frequency_cm-1": 75, "symmetry": "Au (∥ b)", "relative_intensity": 0, "raman_active": false, "kinetic_energy": "Te 69%, O 22%"}, {"frequency_cm-1": 85, "symmetry": "Au (∥ b)", "relative_intensity": 0, "raman_active": false, "kinetic_energy": "Te 70%, O 19%"}, {"frequency_cm-1": 88, "symmetry": "Bg", "relative_intensity": null, "raman_active": true, "kinetic_energy": "Te 76%, O 18%"}, {"frequency_cm-1": 110, "symmetry": "Bg", "relative_intensity": null, "raman_active": true, "kinetic_energy": "Te 70%, O 21%"}, {"frequency_cm-1": 117, "symmetry": "Bu (⊥ b)", "relative_intensity": 0, "raman_active": false, "kinetic_energy": "Te 84%"}, {"frequency_cm-1": 143, "symmetry": "Bg", "relative_intensity": null, "raman_active": true, "kinetic_energy": "O 44%, V 39%, Te 17%"}, {"frequency_cm-1": 156, "symmetry": "Au (∥ b)", "relative_intensity": 25, "raman_active": false, "kinetic_energy": "Te 40%, O 38%, V 21%"}, {"frequency_cm-1": 159, "symmetry": "Ag", "relative_intensity": null, "raman_active": true, "kinetic_energy": "Te 51%, O 35%"}, {"frequency_cm-1": 172, "symmetry": "Bu (⊥ b)", "relative_intensity": 8, "raman_active": false, "kinetic_energy": "O 54%, Te 28%, V 18%"}, {"frequency_cm-1": 174, "symmetry": "Ag", "relative_intensity": null, "raman_active": true, "kinetic_energy": "O 56%, Te 32%"}, {"frequency_cm-1": 188, "symmetry": "Bu (⊥ b)", "relative_intensity": 1, "raman_active": false, "kinetic_energy": "O 81%, V 16%"}, {"frequency_cm-1": 191, "symmetry": "Au (∥ b)", "relative_intensity": 0, "raman_active": false, "kinetic_energy": "O 78%, V 17%"}, {"frequency_cm-1": 192, "symmetry": "Ag", "relative_intensity": null, "raman_active": true, "kinetic_energy": "O 70%, V 25%"}, {"frequency_cm-1": 196, "symmetry": "Bg", "relative_intensity": null, "raman_active": true, "kinetic_energy": "O 76%, V 21%"}, {"frequency_cm-1": 206, "symmetry": "Bg", "relative_intensity": null, "raman_active": true, "kinetic_energy": "O 57%, Te 32%"}, {"frequency_cm-1": 208, "symmetry": "Bu (⊥ b)", "relative_intensity": 4, "raman_active": false, "kinetic_energy": "O 82%"}, {"frequency_cm-1": 212, "symmetry": "Bg", "relative_intensity": null, "raman_active": true, "kinetic_energy": "O 51%, Te 33%, V 17%"}, {"frequency_cm-1": 218, "symmetry": "Ag", "relative_intensity": null, "raman_active": true, "kinetic_energy": "O 65%, Te 34%"}, {"frequency_cm-1": 220, "symmetry": "Au (∥ b)", "relative_intensity": 5, "raman_active": false, "kinetic_energy": "O 77%"}, {"frequency_cm-1": 224, "symmetry": "Au (∥ b)", "relative_intensity": 2, "raman_active": false, "kinetic_energy": "O 89%"}, {"frequency_cm-1": 229, "symmetry": "Bg", "relative_intensity": null, "raman_active": true, "kinetic_energy": "O 63%, Te 24%"}, {"frequency_cm-1": 232, "symmetry": "Ag", "relative_intensity": null, "raman_active": true, "kinetic_energy": "O 69%, Te 22%"}, {"frequency_cm-1": 247, "symmetry": "Bu (⊥ b)", "relative_intensity": 2, "raman_active": false, "kinetic_energy": "O 78%"}, {"frequency_cm-1": 262, "symmetry": "Bg", "relative_intensity": null, "raman_active": true, "kinetic_energy": "O 54%, V 30%, Te 15%"}, {"frequency_cm-1": 262, "symmetry": "Au (∥ b)", "relative_intensity": 0, "raman_active": false, "kinetic_energy": "O 54%, V 40%"}, {"frequency_cm-1": 273, "symmetry": "Bu (⊥ b)", "relative_intensity": 4, "raman_active": false, "kinetic_energy": "O 81%"}, {"frequency_cm-1": 278, "symmetry": "Ag", "relative_intensity": null, "raman_active": true, "kinetic_energy": "O 73%, V 19%"}, {"frequency_cm-1": 305, "symmetry": "Ag", "relative_intensity": null, "raman_active": true, "kinetic_energy": "O 64%, V 30%"}, {"frequency_cm-1": 306, "symmetry": "Bu (⊥ b)", "relative_intensity": 0, "raman_active": false, "kinetic_energy": "O 62%, V 28%"}, {"frequency_cm-1": 320, "symmetry": "Bg", "relative_intensity": null, "raman_active": true, "kinetic_energy": "O 83%, V 17%"}, {"frequency_cm-1": 320, "symmetry": "Au (∥ b)", "relative_intensity": 1, "raman_active": false, "kinetic_energy": "O 73%, V 24%"}, {"frequency_cm-1": 337, "symmetry": "Au (∥ b)", "relative_intensity": 4, "raman_active": false, "kinetic_energy": "O 91%"}, {"frequency_cm-1": 345, "symmetry": "Bu (⊥ b)", "relative_intensity": 3, "raman_active": false, "kinetic_energy": "V 50%, O 46%"}, {"frequency_cm-1": 345, "symmetry": "Bg", "relative_intensity": null, "raman_active": true, "kinetic_energy": "O 91%"}, {"frequency_cm-1": 349, "symmetry": "Ag", "relative_intensity": null, "raman_active": true, "kinetic_energy": "O 74%, V 22%"}, {"frequency_cm-1": 380, "symmetry": "Bu (⊥ b)", "relative_intensity": 29, "raman_active": false, "kinetic_energy": "V 48%, O 48%"}, {"frequency_cm-1": 381, "symmetry": "Ag", "relative_intensity": null, "raman_active": true, "kinetic_energy": "V 48%, O 42%"}, {"frequency_cm-1": 400, "symmetry": "Bg", "relative_intensity": null, "raman_active": true, "kinetic_energy": "V 60%, O 36%"}, {"frequency_cm-1": 401, "symmetry": "Au (∥ b)", "relative_intensity": 2, "raman_active": false, "kinetic_energy": "V 47%, O 43%"}, {"frequency_cm-1": 442, "symmetry": "Au (∥ b)", "relative_intensity": 100, "raman_active": false, "kinetic_energy": "O 71%, V 28%"}, {"frequency_cm-1": 464, "symmetry": "Bu (⊥ b)", "relative_intensity": 24, "raman_active": false, "kinetic_energy": "O 84%"}, {"frequency_cm-1": 480, "symmetry": "Ag", "relative_intensity": null, "raman_active": true, "kinetic_energy": "O 88%"}, {"frequency_cm-1": 489, "symmetry": "Bu (⊥ b)", "relative_intensity": 34, "raman_active": false, "kinetic_energy": "O 85%"}, {"frequency_cm-1": 493, "symmetry": "Ag", "relative_intensity": null, "raman_active": true, "kinetic_energy": "O 69%, V 29%"}, {"frequency_cm-1": 493, "symmetry": "Bg", "relative_intensity": null, "raman_active": true, "kinetic_energy": "O 69%, V 25%", "motion": "stretches V–O"}, {"frequency_cm-1": 498, "symmetry": "Au (∥ b)", "relative_intensity": 52, "raman_active": false, "kinetic_energy": "O 65%, V 29%"}, {"frequency_cm-1": 514, "symmetry": "Bg", "relative_intensity": null, "raman_active": true, "kinetic_energy": "O 95%"}, {"frequency_cm-1": 525, "symmetry": "Au (∥ b)", "relative_intensity": 4, "raman_active": false, "kinetic_energy": "O 96%"}, {"frequency_cm-1": 558, "symmetry": "Bu (⊥ b)", "relative_intensity": 91, "raman_active": false, "kinetic_energy": "O 89%"}, {"frequency_cm-1": 584, "symmetry": "Ag", "relative_intensity": null, "raman_active": true, "kinetic_energy": "O 85%"}, {"frequency_cm-1": 591, "symmetry": "Au (∥ b)", "relative_intensity": 17, "raman_active": false, "kinetic_energy": "O 89%"}, {"frequency_cm-1": 605, "symmetry": "Bg", "relative_intensity": null, "raman_active": true, "kinetic_energy": "O 90%"}, {"frequency_cm-1": 615, "symmetry": "Bu (⊥ b)", "relative_intensity": 4, "raman_active": false, "kinetic_energy": "O 86%"}, {"frequency_cm-1": 647, "symmetry": "Ag", "relative_intensity": null, "raman_active": true, "kinetic_energy": "O 97%"}, {"frequency_cm-1": 665, "symmetry": "Bg", "relative_intensity": null, "raman_active": true, "kinetic_energy": "O 93%"}, {"frequency_cm-1": 671, "symmetry": "Ag", "relative_intensity": null, "raman_active": true, "kinetic_energy": "O 95%"}, {"frequency_cm-1": 693, "symmetry": "Bu (⊥ b)", "relative_intensity": 5, "raman_active": false, "kinetic_energy": "O 91%"}, {"frequency_cm-1": 727, "symmetry": "Au (∥ b)", "relative_intensity": 4, "raman_active": false, "kinetic_energy": "O 96%", "motion": "stretches V–O"}, {"frequency_cm-1": 745, "symmetry": "Bg", "relative_intensity": null, "raman_active": true, "kinetic_energy": "O 89%", "motion": "stretches V–O"}, {"frequency_cm-1": 751, "symmetry": "Bu (⊥ b)", "relative_intensity": 93, "raman_active": false, "kinetic_energy": "O 92%"}, {"frequency_cm-1": 754, "symmetry": "Au (∥ b)", "relative_intensity": 0, "raman_active": false, "kinetic_energy": "O 93%"}, {"frequency_cm-1": 758, "symmetry": "Ag", "relative_intensity": null, "raman_active": true, "kinetic_energy": "O 92%"}, {"frequency_cm-1": 765, "symmetry": "Bg", "relative_intensity": null, "raman_active": true, "kinetic_energy": "O 93%"}, {"frequency_cm-1": 902, "symmetry": "Bg", "relative_intensity": null, "raman_active": true, "kinetic_energy": "O 78%, V 22%", "motion": "stretches V–O"}, {"frequency_cm-1": 903, "symmetry": "Au (∥ b)", "relative_intensity": 0, "raman_active": false, "kinetic_energy": "O 78%, V 22%", "motion": "stretches V–O"}, {"frequency_cm-1": 913, "symmetry": "Ag", "relative_intensity": null, "raman_active": true, "kinetic_energy": "O 79%, V 21%", "motion": "stretches V–O"}, {"frequency_cm-1": 915, "symmetry": "Bu (⊥ b)", "relative_intensity": 92, "raman_active": false, "kinetic_energy": "O 78%, V 21%", "motion": "stretches V–O"}]}, "ground_state": {"method": "r²SCAN+U+rVV10", "program": "dft", "energy_above_hull_meV_per_atom": 15, "magnetic_order": "ferromagnetic", "kind_of_order_is_decided_in_this_method": false}, "notes_on_the_results": {"notes": ["The second strongest line, at 751 cm⁻¹, is 93% as strong as the strongest, so a small error could make them change places.", "The Born charges, as means over directions and each element's atoms, are 3.95 for V, 4.37 for Te and −2.08 for O. A line's dipole needn't follow from the mean Born charges, since their principal values run from 3.15 to 4.58 for V, from 3.29 to 5.45 for Te and from −3.64 to −0.87 for O.", "The remaining notes are on the crystal's structure and ground state.", "The crystal lies 15 meV per atom above another structure of this formula, one from the Materials Project in space group P2_1/c too but with its atoms arranged differently.", "The magnetic order is undecided, since the lowest states are too close to rank with confidence.", "The gap depends on the order: in r²SCAN+U+rVV10 and on the same k-points, another state, with opposed spins and no net moment, has a gap that is 0.13 eV wider."]}, "run_times": {"this_property": ["r²SCAN+U+rVV10 finite-difference Γ-point phonons with their ground state (24 atoms, 60 k-points, spin-polarised): 13 min on 16 vCPUs (Intel Xeon).", "r²SCAN+U+rVV10 single point with Berry-phase polarisation, 37 runs (24 atoms, 126 k-points, spin-polarised): 29 s to 1.9 min each on 16 vCPUs, summing to 47 min.", "HSE06 single point (24 atoms, 16 k-points, spin-polarised): 4.8 min on 16 vCPUs (Intel Xeon).", "HSE06 DFPT permittivity and Born charges with their ground state (24 atoms, 16 k-points, further k-points of its own for the field's response, spin-polarised): 9.1 min on 32 vCPUs (Intel Xeon).", "Together these used 22 vCPU-hours."]}}